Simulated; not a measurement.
{"formula": "Ga27As26N", "space_group": "P1", "property": "point defect", "of": {"defect": "Mn on Ga's site", "site": ["Ga", "1a", 0.7044, 0.3786, 0.3759]}, "method": {"name": "HSE06 supercell at one k-point, with the atoms held where r²SCAN left them after a search in PBEsol, and corrected for its size", "program": "VASP 6.6.1, with our DFT code for the band gap and the permittivities, and pydefect 0.10.1 for the correction", "known_error": "Twelve levels of V to Ni in five semiconductors, none an oxide or halide, lay 0.2 eV too near the valence band on average and up to 0.75."}, "notes": ["Charges from +4 to −2 were calculated, in a supercell of 108 atoms whose images lie 13.8 Å apart. There, at one mean-value k-point, away from Γ, VASP relaxed 40 defect structures with PBEsol, and then, with r²SCAN, the best at each charge that the defect held. A relaxation stops, often at its first step in the second functional, once it is predicted to gain under 4 meV more in the first or 8 meV in the second, and that gain is counted. One that runs out of steps may have up to 50 meV left. The size correction (after Kumagai and Oba) uses a static permittivity of 14.1. Of three sites it is on the one that is lowest at a charge of +4, by 0.12 and 0.13 eV in PBEsol. Its other charges were started only there, and on another site its levels may differ. Of the 27 sites that Ga has, only three were calculated.", "Where Mn has a partly filled d or f shell, its levels are less sure, since its structures and spins come from semilocal functionals, and a hybrid too can misplace such a shell.", "But for a few atoms, the crystal's cell is nearly 27 copies of a smaller one. The smaller cell's bands and phonon branches are folded into this one's zone, so a gap may be direct, or a state or mode lie at Γ, only by that folding.", "Only the nearest neighbours are listed, so longer bonds may be left out."], "caution": "Some of these results are doubtful; see the notes after them.", "structure": {"cell": {"a": 6.882, "b": 13.181, "c": 14.335, "alpha": 67.9, "beta": 85.42, "gamma": 85.01}, "sites": [["Ga", "1a", 0, 0, 0], ["Ga", "1a", 0.0177, 0.1609, 0.4059], ["Ga", "1a", 0.0405, 0.0774, 0.6989], ["Ga", "1a", 0.1148, 0.2237, 0.1156], ["Ga", "1a", 0.1475, 0.2975, 0.8168], ["Ga", "1a", 0.1812, 0.3713, 0.5194], ["Ga", "1a", 0.2198, 0.4449, 0.2231], ["Ga", "1a", 0.2599, 0.5225, 0.9256], ["Ga", "1a", 0.2938, 0.5942, 0.6295], ["Ga", "1a", 0.3386, 0.6636, 0.334], ["Ga", "1a", 0.3704, 0.7435, 0.0373], ["Ga", "1a", 0.4067, 0.8224, 0.7366], ["Ga", "1a", 0.4372, 0.8952, 0.4421], ["Ga", "1a", 0.482, 0.9686, 0.1477], ["Ga", "1a", 0.5194, 0.041, 0.8449], ["Ga", "1a", 0.573, 0.1292, 0.5289], ["Ga", "1a", 0.605, 0.1901, 0.2831], ["Ga", "1a", 0.6293, 0.2587, 0.9705], ["Ga", "1a", 0.6667, 0.3339, 0.6692], ["Ga", "1a", 0.7044, 0.3786, 0.3759], ["Ga", "1a", 0.7416, 0.4822, 0.0754], ["Ga", "1a", 0.7755, 0.5571, 0.7779], ["Ga", "1a", 0.8087, 0.6281, 0.4793], ["Ga", "1a", 0.8485, 0.6998, 0.1887], ["Ga", "1a", 0.8888, 0.7797, 0.8882], ["Ga", "1a", 0.9213, 0.8525, 0.5898], ["Ga", "1a", 0.9612, 0.9253, 0.2972], ["As", "1a", 0.0252, 0.804, 0.0298], ["As", "1a", 0.0615, 0.8817, 0.7291], ["As", "1a", 0.0897, 0.9627, 0.4333], ["As", "1a", 0.1371, 0.0294, 0.1391], ["As", "1a", 0.1745, 0.1032, 0.8408], ["As", "1a", 0.2103, 0.1797, 0.5378], ["As", "1a", 0.2466, 0.2488, 0.259], ["As", "1a", 0.2868, 0.3262, 0.9562], ["As", "1a", 0.3226, 0.3991, 0.6586], ["As", "1a", 0.368, 0.4664, 0.363], ["As", "1a", 0.3983, 0.5482, 0.066], ["As", "1a", 0.4342, 0.6257, 0.7666], ["As", "1a", 0.4671, 0.6983, 0.4716], ["As", "1a", 0.5096, 0.7718, 0.1768], ["As", "1a", 0.5456, 0.8452, 0.8783], ["As", "1a", 0.5833, 0.927, 0.577], ["As", "1a", 0.6216, 0.9983, 0.2883], ["As", "1a", 0.6572, 0.0671, 0.9875], ["As", "1a", 0.6947, 0.1435, 0.6832], ["As", "1a", 0.7669, 0.2855, 0.1136], ["As", "1a", 0.8032, 0.3612, 0.8104], ["As", "1a", 0.836, 0.4308, 0.5079], ["As", "1a", 0.8742, 0.5021, 0.2193], ["As", "1a", 0.9155, 0.5848, 0.917], ["As", "1a", 0.9494, 0.6567, 0.6188], ["As", "1a", 0.9932, 0.7295, 0.3248], ["N", "1a", 0.7264, 0.2146, 0.3984]], "relaxed_in": "r²SCAN", "starting_structure": "a calculated one from the Open Quantum Materials Database"}, "values": {"host_band_gap_eV": 1.07, "stable_charges": [0, -1], "transition_levels": [{"charges": "0/-1", "above_valence_band_eV": null, "below_conduction_band_eV": null}]}, "ground_state": {"method": "r²SCAN", "program": "our DFT code", "energy_above_hull_meV_per_atom": 28, "magnetic_order": "none"}, "notes_on_the_results": {"notes": ["VASP then ran HSE06 on three of the defect's structures and on the perfect cell, with the atoms held. Those are the states that were stable in r²SCAN or might become so, with any other spin that lay lowest in PBEsol but that neither of the two could hold, and the hybrid hasn't tested any other charge. The valence-band top is the perfect cell's highest level, moved by r²SCAN's step from its k-point to the true top, and the gap of 1.1 eV is HSE06's by our DFT code.", "A carrier is widely spread in the hybrid. In so small a cell its exchange with itself and the size correction then make its level too deep, so that isn't settled. In our tests such acceptors came out 0.15 to 0.35 eV deeper than measured.", "As the Fermi level rises through the gap, the defect's charge goes from 0 to −1. (0/−1) isn't settled, and came out 0.01 eV above the valence-band top and 1.06 eV below the conduction-band bottom. No positive state was found to be stable in the gap (though the crossing (+1/0) lies only 0.27 eV inside the valence band).", "Counting from the valence-band top, the study from r²SCAN's energies, in the same gap, has (0/−1) not settled.", "At a charge of 0, with four unpaired electrons and 89% of the atoms' spin on one Mn, it has 1 N at 2.02 Å and 3 As at 2.52 to 2.56 Å, where Ga had 1 N at 2.06 Å and 3 As at 2.49 Å. At a charge of −1, with five unpaired electrons and 96% of the atoms' spin on one Mn, it has 1 N at 2.05 Å and 3 As at 2.57 Å, where Ga had 1 N at 2.06 Å and 3 As at 2.49 Å.", "At a charge of 0, HSE06 leaves a force of 0.8 eV/Å, net of any in the perfect cell, on an atom, so that state might gain up to some tenths of an eV by relaxing. At a charge of 0 a carrier has a wide orbital, which in so small a cell gains up to 0.05 eV too much by exchange with itself, so it may be bound that much less.", "The remaining notes are on the crystal's structure and ground state.", "At its size, the gap in r²SCAN is typically 20 to 40% too narrow, by our tests, and can be under half the real one."]}, "run_times": {"this_property": ["Our DFT code, r²SCAN single point (54 atoms, 12 k-points): 3.2 min on 4 vCPUs (Intel Xeon Platinum 8375C).", "Our DFT code, HSE06 single point (54 atoms, 4 k-points): 11 min on 32 vCPUs (AMD EPYC).", "Our DFT code, r²SCAN single point with band energies (54 atoms, 20 k-points, bands at 4 k-points): 61 s on 16 vCPUs (AMD EPYC).", "Our DFT code, r²SCAN DFPT Γ-point phonons, permittivity and Born charges with their ground state (54 atoms, 36 k-points, further k-points of its own for the field's response): 2.4 h on 16 vCPUs (AMD EPYC).", "pydefect, finite-size charge corrections, 41 runs: 2 to 3 s each on 4 vCPUs (Intel Xeon), summing to 84 s.", "Its runs, timed or not, include those on the perfect crystal, and the semilocal search for the defect's structures."]}}